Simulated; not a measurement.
{"series": "Ta adatoms on Au(111), under strain", "what_changes": "the biaxial strain", "about": "These values are gathered from the members' own records, and the series may have further members that aren't given here. A pair of members is compared in the methods that have both. The methods disagree on it if two put it in opposite orders, each by more than any stated margin, and it's otherwise too close to tell if one is within that margin. Signs are counted likewise. A percentage is null where the mean size is within the margin. Agreement between methods doesn't show that they're right.", "quantities": [{"quantity": "barrier for hopping, in the easiest direction, in eV", "methods_and_checks": [{"for": ["3% of biaxial compression", "1.5% of biaxial compression", "1.5% of biaxial tension"], "about": "Plane-wave PAW in the DFT code. Sites and paths were searched on a learned potential that was corrected to each member's first method, and were converged in every semilocal one, while any hybrid's values are single points. A barrier for hopping is the highest saddle on the lowest route that was found from the adatom's lowest site to a copy of it, less that site's energy. On flat faces, mostly of metals, r²SCAN+rVV10's barriers have a median error of 26% against 87 measurements, which misses our mark of 20%. No strained, capped, alloyed or partly covered metal was among them."}, {"for": ["no strain"], "about": "Plane-wave PAW in the DFT code. Sites and paths were searched on a learned potential that was corrected to each member's first method, and were converged in every semilocal one, while any hybrid's values are single points. A barrier for hopping is the highest saddle on the lowest route that was found from the adatom's lowest site to a copy of it, less that site's energy. On flat faces, mostly of metals, r²SCAN+rVV10's barriers have a median error of 26% against 87 measurements, which misses our mark of 20%."}], "members": [{"member": "3% of biaxial compression", "note": "Its own record lists a doubt, and the adatom is only metastable on the surface. A rearranged structure has an adsorption energy of -7.58 eV in r²SCAN+rVV10.", "RPBE": 0.738}, {"member": "1.5% of biaxial compression", "note": "Its own record lists a doubt, and the adatom is only metastable on the surface.", "r²SCAN+rVV10": 0.049, "RPBE": 0.054}, {"member": "no strain", "note": "Its own record lists a doubt, and the adatom is only metastable on the surface. A rearranged structure has an adsorption energy of -6.59 eV in r²SCAN+rVV10.", "r²SCAN+rVV10": 0.07, "PBEsol": 0.097, "RPBE": 0.036}, {"member": "1.5% of biaxial tension", "note": "Its own record lists a doubt, and the adatom is only metastable on the surface.", "r²SCAN+rVV10": 0.144, "PBEsol": 0.165, "RPBE": 0.106}], "agreement": {"margin": 0.02, "all methods": {"on_each_member's_sign": {"agree": 3, "disagree": 0}, "on_each_pair's_order": {"agree": 2, "disagree": 0, "too_close_to_tell": 1}}, "r²SCAN+rVV10 against RPBE": {"on_each_member's_sign": {"agree": 3, "disagree": 0}, "on_each_pair's_order": {"agree": 2, "disagree": 0, "too_close_to_tell": 1}, "mean_difference": 0.0223, "mean_absolute_difference_as_percent_of_the_mean_size": 39.3, "mean_absolute_difference_in_changes_between_members_as_percent_of_their_mean_size": 61.4}, "PBEsol against RPBE": {"on_each_member's_sign": {"agree": 2, "disagree": 0}, "on_each_pair's_order": {"agree": 1, "disagree": 0}, "mean_difference": 0.06, "mean_absolute_difference_as_percent_of_the_mean_size": 84.5, "mean_absolute_difference_in_changes_between_members_as_percent_of_their_mean_size": 2.9}}}, {"quantity": "barrier for exchange with a surface atom, in eV", "methods_and_checks": [{"for": ["3% of biaxial compression", "1.5% of biaxial compression", "1.5% of biaxial tension", "3% of biaxial tension"], "about": "Plane-wave PAW in the DFT code. Sites and paths were searched on a learned potential that was corrected to each member's first method, and were converged in every semilocal one, while any hybrid's values are single points. In an exchange the adatom takes a surface atom's place, and that atom becomes the adatom. On flat faces, mostly of metals, r²SCAN+rVV10's barriers have a median error of 26% against 87 measurements, which misses our mark of 20%. No strained, capped, alloyed or partly covered metal was among them."}, {"for": ["no strain"], "about": "Plane-wave PAW in the DFT code. Sites and paths were searched on a learned potential that was corrected to each member's first method, and were converged in every semilocal one, while any hybrid's values are single points. In an exchange the adatom takes a surface atom's place, and that atom becomes the adatom. On flat faces, mostly of metals, r²SCAN+rVV10's barriers have a median error of 26% against 87 measurements, which misses our mark of 20%."}], "members": [{"member": "3% of biaxial compression", "note": "Its own record lists a doubt, and the adatom is only metastable on the surface. A rearranged structure has an adsorption energy of -7.58 eV in r²SCAN+rVV10.", "r²SCAN+rVV10": 0.094, "PBEsol": 0.26}, {"member": "1.5% of biaxial compression", "note": "Its own record lists a doubt, and the adatom is only metastable on the surface.", "r²SCAN+rVV10": 0.054, "PBEsol": 0.224, "RPBE": 0.028}, {"member": "no strain", "note": "Its own record lists a doubt, and the adatom is only metastable on the surface. A rearranged structure has an adsorption energy of -6.59 eV in r²SCAN+rVV10.", "r²SCAN+rVV10": 0.109, "PBEsol": 0.278, "RPBE": 0.027}, {"member": "1.5% of biaxial tension", "note": "Its own record lists a doubt, and the adatom is only metastable on the surface.", "r²SCAN+rVV10": 0.124, "PBEsol": 0.227, "RPBE": 0.02}, {"member": "3% of biaxial tension", "note": "Its own record lists a doubt, and the adatom is only metastable on the surface.", "r²SCAN+rVV10": 0.015, "PBEsol": 0.09}], "agreement": {"margin": 0.02, "all methods": {"on_each_member's_sign": {"agree": 3, "disagree": 0, "too_close_to_tell": 2}, "on_each_pair's_order": {"agree": 5, "disagree": 1, "too_close_to_tell": 4}}, "PBEsol against r²SCAN+rVV10": {"on_each_member's_sign": {"agree": 4, "disagree": 0, "too_close_to_tell": 1}, "on_each_pair's_order": {"agree": 6, "disagree": 1, "too_close_to_tell": 3}, "mean_difference": 0.137, "mean_absolute_difference_as_percent_of_the_mean_size": 172.5, "mean_absolute_difference_in_changes_between_members_as_percent_of_their_mean_size": 93.8}, "RPBE against r²SCAN+rVV10": {"on_each_member's_sign": {"agree": 2, "disagree": 0, "too_close_to_tell": 1}, "on_each_pair's_order": {"agree": 0, "disagree": 0, "too_close_to_tell": 3}, "mean_difference": -0.0707, "mean_absolute_difference_as_percent_of_the_mean_size": 73.9, "mean_absolute_difference_in_changes_between_members_as_percent_of_their_mean_size": 111.4}}}, {"quantity": "adsorption energy, in eV", "methods_and_checks": ["Plane-wave PAW in the DFT code. Sites and paths were searched on a learned potential that was corrected to each member's first method, and were converged in every semilocal one, while any hybrid's values are single points. An adsorption energy is from the clean slab and the free atom, and is negative where the atom binds. Against 26 measured adsorption energies of metal atoms, nearly all on metals, r²SCAN+rVV10's median error is 26% (0.53 eV; always guessing the measured median gives 15%), and it binds too strongly in 21. That misses our mark of 10%."], "members": [{"member": "3% of biaxial compression", "note": "Its own record lists a doubt, and the adatom is only metastable on the surface. A rearranged structure has an adsorption energy of -7.58 eV in r²SCAN+rVV10.", "r²SCAN+rVV10": -4.424, "PBEsol": -4.956, "RPBE": -4.603}, {"member": "1.5% of biaxial compression", "note": "Its own record lists a doubt, and the adatom is only metastable on the surface.", "r²SCAN+rVV10": -4.302, "PBEsol": -4.902, "RPBE": -3.703}, {"member": "no strain", "note": "Its own record lists a doubt, and the adatom is only metastable on the surface. A rearranged structure has an adsorption energy of -6.59 eV in r²SCAN+rVV10.", "r²SCAN+rVV10": -4.449, "PBEsol": -5.105, "RPBE": -3.804}, {"member": "1.5% of biaxial tension", "note": "Its own record lists a doubt, and the adatom is only metastable on the surface.", "r²SCAN+rVV10": -4.712, "PBEsol": -5.312, "RPBE": -4.029}, {"member": "3% of biaxial tension", "note": "Its own record lists a doubt, and the adatom is only metastable on the surface.", "r²SCAN+rVV10": -4.918, "PBEsol": -5.397}], "agreement": {"margin": 0.02, "all methods": {"on_each_member's_sign": {"agree": 5, "disagree": 0}, "on_each_pair's_order": {"agree": 8, "disagree": 2}}, "PBEsol against r²SCAN+rVV10": {"on_each_member's_sign": {"agree": 5, "disagree": 0}, "on_each_pair's_order": {"agree": 10, "disagree": 0}, "mean_difference": -0.573, "mean_absolute_difference_as_percent_of_the_mean_size": 12.6, "mean_absolute_difference_in_changes_between_members_as_percent_of_their_mean_size": 27.8}, "RPBE against r²SCAN+rVV10": {"on_each_member's_sign": {"agree": 4, "disagree": 0}, "on_each_pair's_order": {"agree": 4, "disagree": 2}, "mean_difference": 0.437, "mean_absolute_difference_as_percent_of_the_mean_size": 11.8, "mean_absolute_difference_in_changes_between_members_as_percent_of_their_mean_size": 209.7}}}]}